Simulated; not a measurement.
{"material": "amorphous Si₂₃As₁₁Se₅₈Te₈", "nominal_atomic_percent": {"As": 11.0, "Se": 58.0, "Si": 23.0, "Te": 8.0}, "how_its_cells_were_made": "A learned potential (a NEP) cooled 6 melts of about 100 atoms (starting temperature 1200 K) at 0.7 K/ps, under 0.3 GPa, and another, PET-MAD, annealed them. VASP, in r²SCAN+rVV10 without spin, then relaxed each glass's atoms and volume at 0 K. The melts were cooled under a load, which was chosen to bring six trial glasses near their measured densities. So fast a quench leaves more disorder than a real glass has, and the composition may really crystallise or unmix.", "cells": 6, "density": {"method": "The volume that VASP's r²SCAN+rVV10 gave after the learned potential's quench.", "known_error": "It was about 4% under the measured density in 32 chalcogenide glasses and films.", "g_per_cm3": 3.67}, "thermal_conductivity": {"method": "Calculated by the harmonic theory of Allen and Feldman, in r²SCAN+rVV10 without spin, by our plane-wave PAW DFT code. That relaxed each cell's atoms again at its volume, to 0.003 eV/Å, and found its force constants by perturbation theory, at 300 eV and Γ. They were interpolated to 4×4×4 wavevectors, with the long-ranged forces of the Born charges. Those forces are left out in cell 4, where the filled and empty levels at that k-point, which may be a defect's, lie within 0.5 eV, and the levels there are smeared by 0.05 eV. A mode's diffusivity sums its couplings to the others by the heat flux, and we gave that sum's delta function a Gaussian's standard deviation of 0.43 to 0.46 meV, which is four spacings of the lower half of the modes. The modes have Bose–Einstein statistics, and the structure is frozen at every temperature. Anharmonicity, the long free paths of sound waves, any electrons' heat and a film's interfaces are left out.", "known_error": "It usually reads low, and it failed its check on changes. For about 35 chalcogenide glasses and films at room temperature, it gave a median of about 0.75 of the measured value, and 0.6 to 1.15 for eight in ten. Most bulk selenides read about 0.7, as did Ge₂Sb₂Te₅, the best-measured film, while one laboratory's films and two Te-rich glasses mostly read high. It followed the changes among bulk Ge–Ga–Se glasses, but among like tellurides it did worse than assuming none. Other temperatures are unchecked, and many such glasses soften or crystallise below 600 K.", "numerical_tests": "In tests on about ten chalcogenide cells, another k-point moved the value at 300 K by up to 4%, and the recommended 500 eV by about 1% at most. Leaving out the Born charges' forces lowered it by 2 to 6%. VASP's force constants, with our own sum, gave 7% more in one cell. Twice the atoms moved GeSe₂'s by −1 ± 3%.", "cautions": ["Some of these results are doubtful; see the notes after them."], "at_300_k_w_per_m_k": 0.13, "its_standard_error_over_the_cells": 0.002, "by_cell_at_300_k_w_per_m_k": {"1": 0.132, "2": 0.127, "3": 0.13, "4": 0.136, "5": 0.128, "6": 0.127}, "thermal_diffusivity_at_300_k_mm2_per_s": 0.11, "by_temperature_w_per_m_k": {"100 K": 0.11, "150 K": 0.119, "200 K": 0.124, "250 K": 0.128, "300 K": 0.13, "400 K": 0.132, "500 K": 0.134, "600 K": 0.134}, "notes_on_the_results": {"cautions": ["In cell 4, some interpolated modes away from Γ are imaginary, and are left out."]}}, "minimum_thermal_conductivity": {"method": "Cahill and Pohl's formula, for comparison, with the speeds of sound from Voigt's averages of VASP's r²SCAN+rVV10 elastic constants. For those a learned potential proposed how the ions follow a strain.", "known_error": "It reads high. For about 35 chalcogenides, the value at 300 K was a median 1.3 times the measured one, and 1.1 to 2.1 for eight in ten. Such cells' Young's moduli average about 14% under the measured ones, so the speeds are probably a little low.", "longitudinal_and_transverse_speeds_km_per_s": [2.01, 1.1], "at_300_k_w_per_m_k": 0.23, "at_high_temperature_w_per_m_k": 0.23}, "thermodynamics": {"method": "Our harmonic sums over the same r²SCAN+rVV10 modes of our DFT code, at constant volume.", "known_error": "They weren't checked against measurements. They leave out anharmonicity, expansion, the glass transition and the configurational entropy.", "heat_capacity_j_per_g_k": {"100 K": 0.215, "150 K": 0.262, "200 K": 0.291, "250 K": 0.309, "300 K": 0.32, "400 K": 0.333, "500 K": 0.34, "600 K": 0.344}, "vibrational_entropy_at_300_k_j_per_k_and_mole_of_atoms": 37.7, "zero_point_energy_mev_per_atom": 35.0}, "vibrations": {"method": "Our sums over the same harmonic r²SCAN+rVV10 modes and Allen–Feldman diffusivities of our DFT code, with the cells pooled. A participation ratio is 1 where all atoms share a mode's energy equally.", "known_error": "They weren't checked against measurements. In four cells of various glasses, VASP's wavenumbers agreed within about 5 cm⁻¹ (root mean square). So small a cell describes the lowest band poorly, and overstates a localised mode's participation ratio.", "columns": ["per cent of the modes", "their mean diffusivity in mm²/s", "per cent of the conductivity at 300 K", "their mean participation ratio at Γ", "per cent of the infrared intensity at Γ, by the Born charges of cells 1, 2, 3, 5 and 6"], "by_wavenumber_per_cm": {"0 to 50": [15.8, 0.281, 44.1, 0.39, 0.2], "50 to 100": [20.9, 0.143, 29.4, 0.36, 1.0], "100 to 150": [16.3, 0.082, 12.9, 0.32, 1.3], "150 to 200": [6.9, 0.029, 1.9, 0.14, 2.3], "200 to 250": [14.3, 0.018, 2.3, 0.12, 9.2], "250 to 300": [2.9, 0.005, 0.1, 0.04, 2.2], "300 to 350": [2.7, 0.003, 0.1, 0.03, 1.7], "350 to 400": [5.3, 0.083, 3.4, 0.09, 48.7], "400 to 450": [7.5, 0.074, 4.0, 0.11, 20.9], "450 to 500": [6.9, 0.041, 1.9, 0.1, 12.2], "500 to 550": [0.5, 0.002, 0.0, 0.03, 0.2]}}, "dielectric_response": {"method": "Perturbation theory in r²SCAN+rVV10 by our DFT code, on one shifted k-point, with the ions' part from the harmonic modes at Γ. One soft mode can dominate that part in a cell, so these are medians over cells 1, 2, 3, 5 and 6.", "known_error": "These weren't checked against measurements, and defect levels in a quenched cell's gap can inflate them. In 99 chalcogenide cells the electronic constant was a median 6% above that of a method in VASP, and the static one 9%.", "electronic_dielectric_constant": 5.35, "static_dielectric_constant": 6.86, "mean_born_charges_e": {"As": 1.33, "Se": -1.13, "Si": 2.25, "Te": -0.13}}, "run_times": ["r²SCAN+rVV10 relaxation, perturbation theory with a field and Allen–Feldman sums in our DFT code, 5 runs (98 to 102 atoms): 739 to 1,313 s each on 16 vCPUs (AMD EPYC).", "r²SCAN+rVV10 relaxation, perturbation theory and Allen–Feldman sums in our DFT code (102 atoms): 988 s on 16 vCPUs (Intel Xeon)."]}